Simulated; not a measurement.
{"formula": "Ca3Y2Mg4", "space_group": "P-3m1", "property": "Bader charges", "method": {"name": "r²SCAN, with Bader's analysis of the density", "program": "our DFT code", "known_error": "In our tests on over 100 crystals, our DFT code's and VASP's mean charges of an element differed by 0.01 e in the median, and by about 0.3 e at most, in perchlorates, where our DFT code's match a calculation with all the electrons."}, "notes": ["Sites are numbered by element in the order of the structure's list, and are given only where an element's atoms differ by 0.05 e or more.", "A Bader charge is not an oxidation state: in a salt it's usually smaller, and in an alloy it also counts how the atoms share the space.", "Our own script averages the atoms' charges, and gives any maximum of the density on a bond between two like atoms of a non-metal or metalloid to those atoms.", "Electrons between the atoms, as in an electride, count as an atom's unless the density has a maximum there."], "values": {"mean_charges_e": {"Ca": 1.18, "Y": 0.52, "Mg": -1.15}, "charges_of_unlike_sites_e": {"Ca1": 1.24, "Ca2": 1.15, "Mg1": -1.21, "Mg2": -1.08}, "mean_basin_volumes_Å3": {"Ca": 18.0, "Y": 32.5, "Mg": 39.3}}, "structure": {"cell": {"a": 5.548, "c": 10.366}, "sites": [["Ca", "1a", 0, 0, 0], ["Ca", "2d", "1/3", "2/3", 0.4235], ["Y", "2d", "1/3", "2/3", 0.7936], ["Mg", "2c", 0, 0, 0.3354], ["Mg", "2d", "1/3", "2/3", 0.1073]], "relaxed_in": "r²SCAN", "starting_structure": "a calculated one from the Alexandria database"}, "ground_state": {"method": "r²SCAN", "program": "our DFT code", "energy_above_hull_meV_per_atom": 69, "magnetic_order": "none"}, "run_times": {"this_property": ["Our DFT code, r²SCAN single point with Bader charges (9 atoms, 375 k-points): 41 s on 4 vCPUs (Intel Xeon)."]}}